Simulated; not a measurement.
{"formula": "ZrS2", "space_group": "P6_3mc", "property": "point defect", "of": {"defect": "F on S's site", "site": ["S", "2a", 0, 0, 0.1216]}, "method": {"name": "HSE06 supercell at one k-point, with the atoms held where r²SCAN+rVV10 left them after a search in PBEsol, and corrected for its size", "program": "VASP 6.6.1, with our DFT code for the band gap and the permittivities, and pydefect 0.10.1 for the correction"}, "notes": ["Only the nearest neighbours are listed, so longer bonds may be left out.", "A shallow level's depth isn't the hybrid's own, since the model takes its mass and permittivity from the study in r²SCAN.", "The remaining notes are on the crystal's structure and ground state.", "The gap in r²SCAN+rVV10 is typically 20 to 30% too narrow, by our tests."], "caution": "Some of these results are doubtful; see the notes after them.", "values": {"host_band_gap_eV": 1.78, "stable_charges": [1, 0], "transition_levels": [{"charges": "+1/0", "above_valence_band_eV": 1.76, "below_conduction_band_eV": 0.02, "kind": "shallow donor"}]}, "structure": {"cell": {"a": 3.677, "c": 11.854}, "sites": [["Zr", "2b", "1/3", "2/3", 0], ["S", "2a", 0, 0, 0.1216], ["S", "2b", "1/3", "2/3", 0.3785]], "relaxed_in": "r²SCAN+rVV10", "starting_structure": "a calculated one from the Open Quantum Materials Database"}, "ground_state": {"method": "r²SCAN+rVV10", "program": "our DFT code", "energy_above_hull_meV_per_atom": 0, "magnetic_order": "none"}, "notes_on_the_results": {"notes": ["Charges from +1 to −1 were calculated, in a supercell of 54 atoms whose images lie 11.0 Å apart. There, at one mean-value k-point, away from Γ, VASP relaxed ten defect structures with PBEsol, and then, with r²SCAN+rVV10, the best at each charge that the defect held. A relaxation stops, often at its first step in the second functional, once it is predicted to gain under 4 meV more in the first or 8 meV in the second, and that gain is counted. One that runs out of steps may have up to 50 meV left. The size correction (after Kumagai and Oba) uses a static permittivity of 5 to 43 by axis. Of two sites it is on the one that is lowest at a charge of +1, by 0.02 eV in PBEsol. Its other charges were started only there, and on another site its levels may differ.", "VASP then ran HSE06 on two of the defect's structures and on the perfect cell, with the atoms held. Those are the states that were stable in r²SCAN or might become so, and the hybrid hasn't tested any other charge. The valence-band top is the perfect cell's highest level, moved by r²SCAN's step from its k-point to the true top, and the gap of 1.8 eV is HSE06's by our DFT code.", "As the Fermi level rises through the gap, the defect's charge goes from +1 to 0. (+1/0) is shallow: no deeper state of its electron was found, and a hydrogen-like model with a calculated band mass of 0.76 free-electron masses binds it by roughly 0.022 eV. No negative state was found to be stable in the gap.", "Counting from the valence-band top, the study from r²SCAN+rVV10's energies, in the same gap, has (+1/0) shallow, about 0.022 eV from the conduction-band bottom by a hydrogen-like model.", "At a charge of +1, it has 3 Zr at 2.31 to 2.36 Å, where S had 3 Zr at 2.57 Å, and lies 0.7 Å off the site.", "In HSE06 some of the charge is in a band at a charge of 0, so that state is left out.", "At a charge of −1 the extra electrons spread widely from each of the search's usual starting structures that settled in PBEsol, whose conduction band lies too low. So three distorted starting structures were relaxed again at a k-point where that band lies 0.20 eV higher. None gave a settled structure with those electrons localised in the gap. A DX centre isn't ruled out.", "These further numbers aren't settled. A state at a charge of 0 isn't counted, since some of the charge is in a band. If it is counted, then by HSE06's own states, at +1 and 0, (+1/0) lies 0.10 eV below the conduction-band bottom. The energy of so spread an electron depends on the cell. At its one k-point, the perfect crystal's lowest empty level lies 0.19 eV above the conduction-band bottom, and the electron gains up to 0.10 eV by exchange with itself."], "on_the_method": {"known_error": "Twenty donors' levels were 0.13 eV from measured ones on average, but the eight deeper than 0.1 eV were 0.3 off and the worst 1.2."}}, "run_times": {"this_property": ["Our DFT code, r²SCAN single point, 2 runs (6 atoms): 6 s (72 k-points) and 8 s (400 k-points) on 4 vCPUs (AMD EPYC).", "Our DFT code, r²SCAN single point with band energies, 4 runs (6 atoms): from 6 s (72 k-points, bands at 24 k-points) to 9 s (72 k-points, bands at 64 k-points) on 4 vCPUs (AMD EPYC), summing to 30 s.", "Our DFT code, HSE06 single point with band energies (6 atoms, 192 k-points, bands at 1 k-point): 22 s on 16 vCPUs (AMD EPYC).", "Our DFT code, r²SCAN DFPT Γ-point phonons, permittivity and Born charges with their ground state (6 atoms, 192 k-points, 576-point k-mesh for the density and further k-points of its own for the field's response): 22 s on 16 vCPUs (AMD EPYC).", "pydefect, finite-size charge corrections, 16 runs: 2 to 3 s each on 4 vCPUs (AMD EPYC), summing to 37 s.", "Its runs, timed or not, include those on the perfect crystal, and the semilocal search for the defect's structures."]}}